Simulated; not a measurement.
{"film": "amorphous In–Ga–Zn oxide (In:Ga:Zn = 1:1:2)", "defect": "none", "method": "Plane-wave PAW DFT in VASP 6.6.1, with the potentials In_d, Ga_d_GW, Zn, O and H, at 450 eV, in a periodic amorphous cell of about 72 metal atoms, made self-consistent at the one k-point (¼, ¼, ¼). Each run begins with a rough one in PBEsol, which in a charged cell gives a BRMIX warning, as it starts from neutral atoms. Every run is a single point at a structure that r²SCAN relaxed in our DFT code, in a cell that a learned potential had quenched. r²SCAN and LAK are meta-GGAs, and HSE06 is a screened hybrid. A quadrupole coupling, as NMR sees it, is C_Q = eQV_zz/h, where V_zz is the largest principal value in size of the electric field gradient at the nucleus, with the atoms at rest and no spin. η is that tensor's asymmetry, from 0 to 1, and near 1 the sign of C_Q means little. Q is 2.85783 for ²H, −25.58 for ¹⁷O, 772 for ¹¹⁵In, 107 for ⁷¹Ga and 122 for ⁶⁷Zn, in mb (Pyykkö, Mol. Phys. 116, 1328, 2018), the last good to 8%. The cores are frozen, so their polarisation is left out. Semicore r²SCAN frees the s and p shells under the metals' d shells, with their _sv_GW potentials at 520 eV. In, Ga and Zn count as bonded to O within 2.65, 2.35 and 2.5 Å, and to H within 2.45, 2.2 and 2.25, and H to O within 1.3.", "film's_making": "The film is modelled by 8 cubic, periodic and stoichiometric cells of 162 atoms, with no surface and no hydrogen of their own. A learned potential cooled each from a melt, at 30 K/ps from 1,900 to 700 K, at no pressure. Most compositions were cooled more slowly, but those like this one then tend to crystallise. r²SCAN relaxed the cells to zero pressure, though a cube keeps a shear stress of about 1 GPa, and aged them: it put a vacancy (neutral, and +2) or a proton at each O, or a hydride beside each metal atom, relaxed, undid that and relaxed again, and kept any form that was over 0.04 eV lower with no O–O or metal–metal bond. A wider search can still find lower ones. A sputtered or ALD film isn't made so, and its structure may differ.", "known_errors": "Against PySCF's r²SCAN with all electrons in 11 small molecules, the gradients at In, Ga and Zn were on average 10 to 12% too small with the usual potentials, and 2 to 4% with semicore ones, which free the next s and p shells. With either they were about 4% too small at O, and 3% too large at H. In four cells of amorphous InGaZnO₄, semicore potentials raised In's by 10%, Ga's by 9% and Zn's by 4%. No value here is corrected for that. In five defects' cells with the usual potentials, a cutoff of 600 eV or four k-points moved an element's in r²SCAN by under 1% on average. No larger cell was tried, and no second code has repeated a film.", "lab_check": "Against seven measured couplings of Zn, Ga and O in crystalline oxides and hydroxides, r²SCAN's median miss was 20%, which misses our bar of 15%, LAK's 20% and HSE06's 18%. r²SCAN's were 20 to 26% too small at three Ga, 43% at the one Zn, and up to 17% too large at three O. With semicore potentials, which we tried afterwards, its median miss was 18%. We found none at In or H, or in a film.", "series": "Quadrupole couplings: perfect cells of amorphous In–Ga–Zn oxide (In:Ga:Zn = 1:1:2)", "cell": {"name": "cell 2", "atoms": "In18 Ga18 Zn36 O90", "side_Å": 12.79, "film's_density_g/cm³": 5.67}, "¹¹⁵In": {"columns": "the atom (and its neighbours), its shortest and longest bonds in Å, C_Q in MHz in r²SCAN, LAK, HSE06 and semicore r²SCAN, and η in r²SCAN", "rows": ["0 (6 O) 2.06 2.60 -288 -288 -307 -308 0.28", "1 (6 O) 2.12 2.48 -110 -110 -115 -119 0.74", "2 (6 O) 2.13 2.40 191 189 199 204 0.94", "3 (5 O) 2.08 2.13 289 287 305 327 0.28", "4 (5 O) 2.05 2.18 329 327 347 362 0.35", "5 (5 O) 2.06 2.17 132 131 139 -147 0.92", "6 (5 O) 2.06 2.29 -190 -187 -199 -216 0.38", "7 (5 O) 2.09 2.16 -179 -176 -191 -213 0.62", "8 (5 O) 2.04 2.23 -311 -308 -331 -337 0.92", "9 (5 O) 2.03 2.27 309 306 323 342 0.76", "10 (5 O) 2.08 2.21 -108 -106 -115 -120 0.87", "11 (5 O) 2.06 2.27 -150 -148 -160 -176 0.12", "12 (6 O) 2.04 2.30 -300 -298 -317 -326 0.59", "13 (5 O) 2.05 2.26 121 120 128 121 0.09", "14 (6 O) 2.06 2.49 390 387 411 417 0.67", "15 (6 O) 2.09 2.26 -216 -215 -226 236 0.98", "16 (6 O) 2.12 2.28 135 -134 142 150 1.00", "17 (5 O) 2.03 2.30 -219 -217 -235 -244 0.68"], "mean_size_of_C_Q_MHz": {"all": {"r²SCAN": 220, "LAK": 219, "HSE06": 233, "semicore r²SCAN": 242}, "the 11 with 5 O": {"r²SCAN": 212, "LAK": 210, "HSE06": 225, "semicore r²SCAN": 237}, "the 7 with 6 O": {"r²SCAN": 233, "LAK": 232, "HSE06": 245, "semicore r²SCAN": 251}}}, "⁷¹Ga": {"columns": "the atom (and its neighbours), its shortest and longest bonds in Å, C_Q in MHz in r²SCAN, LAK, HSE06 and semicore r²SCAN, and η in r²SCAN", "rows": ["18 (4 O) 1.80 1.92 23.7 23.7 24.5 25.3 0.35", "19 (4 O) 1.83 1.89 10.2 10.2 10.5 11.4 0.54", "20 (4 O) 1.82 1.91 -12.8 -12.8 -13.4 -14.5 0.98", "21 (4 O) 1.80 1.92 22.9 23.0 23.9 24.7 0.17", "22 (4 O) 1.82 1.89 -12.4 -12.3 -13.0 -13.7 0.77", "23 (4 O) 1.82 1.90 22.9 22.8 23.6 25.0 0.34", "24 (4 O) 1.81 1.89 -11.5 -11.4 -12.0 -12.2 0.47", "25 (4 O) 1.80 1.87 12.7 12.8 13.3 14.6 0.95", "26 (5 O) 1.89 2.08 -11.1 -11.3 -11.5 -12.3 0.73", "27 (4 O) 1.81 1.89 -12.6 -12.6 -13.3 -14.0 0.84", "28 (4 O) 1.81 1.86 12.1 12.1 12.4 13.6 0.89", "29 (4 O) 1.81 1.90 -23.2 -23.3 -24.1 -25.4 0.35", "30 (4 O) 1.81 1.88 -17.7 -17.7 -18.7 -19.7 0.32", "31 (6 O) 1.92 2.17 -8.5 -8.8 -8.8 -9.3 0.83", "32 (4 O) 1.82 1.86 17.6 17.5 18.3 19.2 0.52", "33 (4 O) 1.80 1.89 -14.1 -14.0 -14.8 -14.8 0.23", "34 (4 O) 1.79 1.89 -16.7 -16.7 -17.5 18.2 0.98", "35 (4 O) 1.82 1.88 15.6 15.7 16.5 17.5 0.41"], "mean_size_of_C_Q_MHz": {"all": {"r²SCAN": 15.5, "LAK": 15.5, "HSE06": 16.1, "semicore r²SCAN": 17.0}, "the 16 with 4 O": {"r²SCAN": 16.2, "LAK": 16.2, "HSE06": 16.9, "semicore r²SCAN": 17.7}}}, "⁶⁷Zn": {"columns": "the atom (and its neighbours), its shortest and longest bonds in Å, C_Q in MHz in r²SCAN, LAK, HSE06 and semicore r²SCAN, and η in r²SCAN", "rows": ["36 (4 O) 1.92 2.14 29.6 30.3 30.1 31.0 0.25", "37 (4 O) 1.93 2.04 22.0 22.4 22.3 22.5 0.47", "38 (5 O) 1.92 2.44 21.1 21.7 21.6 21.9 0.41", "39 (4 O) 1.94 2.08 23.9 24.5 24.3 24.4 0.25", "40 (4 O) 1.89 2.03 -22.3 -22.7 -23.3 -23.4 0.85", "41 (4 O) 1.93 2.11 19.7 20.1 20.2 20.1 0.94", "42 (4 O) 1.93 2.03 17.9 18.5 18.4 18.3 0.60", "43 (4 O) 1.85 2.06 -23.7 -23.9 -24.7 -24.4 0.92", "44 (4 O) 1.94 2.03 22.8 23.2 23.1 23.5 0.48", "45 (4 O) 1.87 2.15 -29.2 -29.4 -30.8 -29.6 0.81", "46 (4 O) 1.90 2.04 -17.7 -17.9 -18.2 17.7 0.98", "47 (4 O) 1.91 2.10 37.1 37.6 37.8 38.9 0.81", "48 (4 O) 1.93 2.09 -15.6 -15.8 -16.0 -16.1 0.95", "49 (4 O) 1.91 2.14 -19.3 -19.5 -20.1 -19.9 0.72", "50 (4 O) 1.90 2.11 38.9 39.7 39.4 40.7 0.43", "51 (4 O) 1.90 2.07 -19.6 -19.8 -20.9 -20.9 0.86", "52 (4 O) 1.91 2.07 21.2 21.6 21.7 21.4 0.35", "53 (5 O) 2.03 2.09 18.0 18.5 18.1 18.2 0.29", "54 (4 O) 1.91 2.09 28.6 29.0 29.3 29.9 0.92", "55 (3 O) 1.85 1.99 52.9 53.7 53.5 54.8 0.48", "56 (4 O) 1.92 2.01 21.1 21.4 21.5 21.6 0.66", "57 (5 O) 1.92 2.23 -18.0 -18.3 -18.7 -18.2 0.59", "58 (4 O) 1.88 2.14 25.0 25.4 -25.7 25.3 0.97", "59 (5 O) 2.01 2.40 6.7 7.0 7.1 6.7 0.71", "60 (4 O) 1.94 1.99 10.1 10.3 10.4 11.0 0.80", "61 (4 O) 1.95 1.99 -13.3 -13.5 -14.0 -14.5 0.34", "62 (3 O) 1.92 2.08 31.0 31.7 31.5 33.3 0.87", "63 (5 O) 2.00 2.17 21.6 21.9 21.8 21.7 0.44", "64 (4 O) 1.84 2.26 -40.1 -40.1 -42.3 -40.8 0.84", "65 (4 O) 1.88 2.07 23.1 23.5 23.7 23.5 0.75", "66 (4 O) 1.97 2.09 -20.1 -20.4 -21.3 -22.1 0.68", "67 (4 O) 1.97 2.16 19.6 20.0 19.8 21.3 0.29", "68 (4 O) 1.96 2.15 18.8 19.2 19.4 19.6 0.69", "69 (4 O) 1.94 2.19 25.5 26.1 26.0 26.0 0.23", "70 (4 O) 1.93 2.11 -24.4 -24.8 -25.7 -25.2 0.44", "71 (4 O) 1.94 2.09 30.5 31.2 30.9 31.9 0.36"], "mean_size_of_C_Q_MHz": {"all": {"r²SCAN": 23.6, "LAK": 24.0, "HSE06": 24.3, "semicore r²SCAN": 24.5}, "the 29 with 4 O": {"r²SCAN": 23.5, "LAK": 23.9, "HSE06": 24.2, "semicore r²SCAN": 24.3}, "the 5 with 5 O": {"r²SCAN": 17.1, "LAK": 17.5, "HSE06": 17.5, "semicore r²SCAN": 17.3}}}, "¹⁷O": {"columns": "the atom (and its neighbours), its shortest and longest bonds in Å, C_Q in MHz in r²SCAN, LAK, HSE06 and semicore r²SCAN, and η in r²SCAN", "rows": ["72 (InGa2) 1.81 2.13 6.13 5.76 6.34 6.13 0.21", "73 (InGaZn2) 1.92 2.12 -2.00 -1.76 -2.19 -2.01 0.41", "74 (InGaZn2) 1.98 2.21 1.69 1.52 1.84 1.70 0.85", "75 (GaZn2) 1.80 1.96 4.42 -4.14 4.61 4.42 0.99", "76 (In2Zn2) 2.06 2.17 -2.88 -2.63 -3.11 -2.87 0.98", "77 (InGaZn2) 1.87 2.60 2.50 2.36 2.60 2.49 0.78", "78 (InZn3) 1.93 2.11 2.34 2.19 2.43 2.33 0.54", "79 (GaZn3) 1.89 2.19 2.49 2.33 2.59 2.49 0.36", "80 (In2Zn2) 2.01 2.37 -2.80 -2.71 -2.83 -2.79 0.58", "81 (InGa2Zn) 1.89 2.26 3.09 2.93 3.23 3.09 0.66", "82 (InGaZn) 1.82 2.10 4.74 4.42 4.90 4.74 0.52", "83 (In2Ga) 1.84 2.06 6.29 5.86 6.54 6.29 0.52", "84 (InGa2) 1.81 2.38 4.55 4.30 4.75 4.56 0.78", "85 (InGaZn2) 1.95 2.16 -2.31 -2.13 -2.52 -2.31 0.30", "86 (In2GaZn) 1.82 2.27 -3.05 -2.89 -3.14 -3.06 0.55", "87 (InGaZn2) 1.98 2.17 2.65 2.53 2.70 2.63 0.42", "88 (In2Ga) 1.92 2.17 3.55 -3.28 3.81 3.56 1.00", "89 (GaZn3) 1.90 2.08 -1.37 -1.37 -1.39 -1.38 0.85", "90 (In2Zn) 1.93 2.17 6.29 5.88 6.54 6.29 0.15", "91 (InGaZn) 1.81 2.13 4.06 3.86 4.21 4.07 0.65", "92 (In2Zn2) 1.94 2.29 1.95 1.87 2.01 1.93 0.71", "93 (In2Ga) 1.88 2.19 4.54 4.22 4.76 4.54 0.62", "94 (In2Zn2) 2.00 2.40 -2.19 -1.94 -2.43 -2.19 0.40", "95 (InZn2) 1.91 2.04 -2.50 -2.24 -2.70 -2.50 0.72", "96 (In2Zn2) 1.84 2.12 2.16 2.12 2.25 2.16 0.86", "97 (GaZn2) 1.84 1.95 3.65 3.38 3.82 3.65 0.37", "98 (GaZn2) 1.80 1.95 4.40 3.95 4.65 4.41 0.72", "99 (In2Zn2) 1.93 2.22 -1.50 -1.41 -1.62 -1.49 0.42", "100 (InZn3) 2.02 2.17 1.69 1.62 1.76 1.69 0.63", "101 (InGaZn2) 1.86 2.26 -3.47 -3.32 -3.58 -3.46 0.63", "102 (InGaZn2) 1.87 2.17 2.02 1.93 -2.13 2.02 0.97", "103 (InGaZn2) 1.88 2.28 -3.68 -3.48 -3.83 -3.69 0.51", "104 (In2Zn2) 2.02 2.26 3.07 2.86 3.24 3.07 0.99", "105 (Ga2Zn) 1.84 1.95 4.94 4.52 5.19 4.95 0.24", "106 (GaZn2) 1.81 1.96 4.85 4.52 5.02 4.85 0.82", "107 (In2GaZn) 1.94 2.23 3.10 2.81 3.32 3.11 0.75", "108 (In2Zn) 1.92 2.12 4.25 3.92 4.45 4.25 0.44", "109 (Zn4) 1.89 2.40 1.06 1.02 1.07 1.05 0.74", "110 (Ga2Zn) 1.82 2.06 -4.53 -4.19 -4.76 -4.56 0.65", "111 (In2Zn2) 1.92 2.24 -1.57 -1.49 -1.62 -1.57 0.49", "112 (InGaZn2) 1.89 2.49 4.15 3.90 4.32 4.16 0.33", "113 (In2Zn2) 1.91 2.27 2.21 2.06 2.28 2.19 0.77", "114 (InZn3) 1.92 2.28 -1.79 -1.62 -1.86 -1.79 0.80", "115 (InGaZn2) 1.92 2.20 2.15 1.96 2.30 2.17 0.58", "116 (In2Zn) 1.85 2.13 5.89 5.38 6.15 5.89 0.32", "117 (In2Zn2) 1.99 2.09 -2.08 -1.94 -2.26 -2.06 0.98", "118 (InGa2) 1.80 2.09 3.85 3.44 4.07 3.88 0.44", "119 (In3Zn) 2.02 2.17 -1.02 -0.89 -1.13 -1.01 0.76", "120 (InGaZn) 1.80 2.08 5.20 4.69 5.46 5.21 0.28", "121 (In2GaZn) 1.85 2.30 -2.52 -2.37 -2.64 -2.53 0.87", "122 (In3) 2.07 2.13 2.70 2.39 2.92 2.70 0.33", "123 (In2Zn2) 2.12 2.17 3.80 3.50 4.03 3.80 0.41", "124 (GaZn2) 1.85 2.03 -3.38 -3.13 -3.56 -3.40 0.34", "125 (Ga2Zn) 1.81 2.02 5.18 4.84 5.36 5.19 0.61", "126 (In3Zn) 1.97 2.30 2.88 2.67 3.00 2.87 0.74", "127 (GaZn2) 1.83 1.97 5.17 4.72 5.38 5.18 0.03", "128 (In2GaZn) 1.86 2.23 2.84 2.69 3.03 2.86 0.83", "129 (InZn3) 1.98 2.10 4.08 3.77 4.26 4.06 0.80", "130 (GaZn3) 1.95 2.07 1.96 1.92 2.01 1.95 0.96", "131 (Ga2Zn2) 1.81 2.44 -2.85 -2.67 -3.01 -2.87 0.82", "132 (In2Ga) 1.86 2.13 5.67 5.32 5.89 5.67 0.40", "133 (In2Zn2) 1.98 2.13 -1.71 -1.62 1.82 1.71 1.00", "134 (InZn3) 2.00 2.12 4.45 4.16 4.64 4.44 0.16", "135 (InGaZn) 1.83 2.11 5.86 5.54 6.05 5.87 0.35", "136 (InZn3) 1.94 2.21 -2.63 -2.44 -2.80 -2.63 0.90", "137 (GaZn2) 1.82 1.93 3.61 3.31 3.78 3.62 0.79", "138 (In3Zn) 1.88 2.48 3.91 3.63 4.08 3.89 0.47", "139 (InGaZn2) 1.85 2.27 3.07 2.96 3.13 3.07 0.65", "140 (InGaZn2) 1.88 2.12 -2.53 -2.37 -2.71 -2.54 0.55", "141 (InGaZn) 1.82 2.03 4.68 4.30 4.89 4.69 0.35", "142 (InGaZn) 1.79 2.13 5.65 5.26 5.88 5.65 0.34", "143 (In2Ga) 1.85 2.15 4.31 3.93 4.62 4.32 0.63", "144 (InGa2) 1.83 2.26 5.56 5.23 5.76 5.57 0.53", "145 (In3Ga) 1.88 2.36 1.63 1.46 1.71 1.63 0.58", "146 (Ga2Zn) 1.80 2.07 4.63 4.30 4.83 4.64 0.69", "147 (Ga2Zn) 1.84 1.92 3.66 3.34 3.86 3.67 0.89", "148 (Zn4) 1.92 2.09 2.39 2.24 2.48 2.39 0.47", "149 (InZn3) 1.94 2.22 2.16 2.02 2.27 2.16 0.80", "150 (Ga2Zn) 1.82 1.92 5.38 4.94 5.59 5.39 0.49", "151 (InGa2) 1.86 2.20 4.11 3.82 4.31 4.13 0.20", "152 (Zn4) 1.95 2.14 3.24 3.14 3.29 3.23 0.48", "153 (InGaZn2) 1.89 2.15 2.45 2.34 2.52 2.45 0.53", "154 (Ga2Zn) 1.83 1.87 5.39 5.12 5.57 5.41 0.27", "155 (Zn3) 1.88 1.91 4.76 4.47 4.94 4.75 0.02", "156 (Zn3) 1.90 1.94 3.85 3.70 3.91 3.84 0.40", "157 (InGaZn) 1.83 2.10 -3.79 -3.61 3.96 -3.80 1.00", "158 (Ga2Zn) 1.82 1.99 5.58 5.15 5.77 5.58 0.38", "159 (GaZn3) 1.93 2.04 2.54 2.46 2.62 2.54 0.73", "160 (GaZn2) 1.83 1.98 4.19 3.83 4.42 4.18 0.72", "161 (Ga3) 1.89 1.91 5.55 5.19 5.78 5.56 0.22"], "mean_size_of_C_Q_MHz": {"all": {"r²SCAN": 3.5, "LAK": 3.26, "HSE06": 3.66, "semicore r²SCAN": 3.5}, "the 41 with 3 metals": {"r²SCAN": 4.67, "LAK": 4.33, "HSE06": 4.87, "semicore r²SCAN": 4.67}, "the 49 with 4 metals": {"r²SCAN": 2.52, "LAK": 2.37, "HSE06": 2.65, "semicore r²SCAN": 2.52}}}, "run_times": ["r²SCAN ground state, with core levels and field gradients, in VASP (162 atoms): 608 s on 16 vCPUs (AMD EPYC).", "LAK ground state, with core levels and field gradients, in VASP (162 atoms): 967 s on 16 vCPUs (AMD EPYC).", "HSE06 ground state, with core levels and field gradients, in VASP (162 atoms): 3,145 s on 16 vCPUs (AMD EPYC).", "semicore r²SCAN ground state, with core levels and field gradients, in VASP (162 atoms): 2,543 s on 16 vCPUs (AMD EPYC)."]}